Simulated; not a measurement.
{"formula": "PrB6", "space_group": "Pm-3m", "property": "relaxed structure and formation energy", "method": {"name": "r²SCAN", "program": "our DFT code", "known_error": "On compounds of trivalent lanthanides with 4f in the core in our tests, it missed measured volumes by 1.5% and five formation enthalpies by 0.1 eV per atom on average. Its competing phases and elements may have used one too. Put on one zero, their energies agreed within 0.13 meV per atom in nine of ten, but about one magnetic run in fifty ended in another state."}, "notes": ["A learned potential took the relaxation's first steps, and DFT finished it. No distortion of lower symmetry was looked for, except any that an order of spins or orbitals brings, so the crystal may be unstable against one.", "The hull is built from a list of measured and predicted phases of these elements, in the same method. Most of those were relaxed by a learned potential and then loosely by DFT, which in a few left the potential's cell as it was.", "The states at the Fermi level are averaged over about 0.1 eV.", "Our list of phases has no other structure of this formula, so none was compared.", "Pr is calculated as trivalent, with its 4f electrons held in the core, so their moment and levels are left out. Its PAW file is pslibrary's, regenerated with an added f projector that was set by agreement with VASP.", "Holding 4f in the core leaves false steps in formation energy from one lanthanide to the next. The energy above the hull mostly cancels these steps. A frozen 4f shell overstates the lanthanides' contraction. In our r²SCAN tests against measured cells, insulators' volumes were typically 2% too large with Pr or Nd and 1 to 2% too small with Dy to Tm, against 0.5% too large with Y, La or Lu."], "values": {"formation_energy_eV_per_atom": -0.549, "energy_above_hull_meV_per_atom": 0, "band_gap_eV": 0.0, "states_at_fermi_level_per_eV_per_atom": 0.1, "unenhanced_sommerfeld_coefficient_mJ_per_K2_per_mol_of_atoms": 0.24, "density_g_per_cm3": 4.81, "volume_Å3_per_atom": 10.14, "magnetic_order_without_4f_moments": "none", "dimensions_of_bonding": 3, "is_polar": false, "nearest_neighbours_Å": {"B–B": 1.66, "Pr–B": 3.04}, "neighbours": {"Pr": "24 B at 3.04 Å", "B": "5 B (1 at 1.66 and 4 at 1.76 Å) and 4 Pr at 3.04 Å"}, "lowest_mixture_of_other_formulas": [{"formula": "PrB4", "space_group": "P4/mbm", "share_of_atoms": 0.714, "formation_energy_eV_per_atom": -0.604, "structure_is_from": "the Materials Project"}, {"formula": "B", "share_of_atoms": 0.286}], "energy_above_that_mixture_meV_per_atom": -117}, "measured": ["Measured at an unlisted temperature: a = 4.121 Å (Wyckoff, The Structure of Crystals, supplement to the second edition, 1935; COD 5910067). Cells that old were often given in kX units, and so may be 0.2% too short. The relaxed volume is 1.5% larger. In the measured cell, the relaxed fractional coordinates put every atom within 0.03 Å of its measured place.", "The measured magnetic order is antiferromagnetic, with k = (1/4, 1/4, 1/2), at 1.74 K, by neutron diffraction, on single crystals and polycrystals (McCarthy et al., Solid State Communications, 1980). The calculation holds the 4f electrons of Pr in the core, and so leaves out their moments.", "The measured Néel temperature is 6.9 K, by specific heat, expansion and resistivity, on single crystals (McCarthy et al., Solid State Communications, 1980). The calculation holds the 4f electrons of Pr in the core, and so leaves out their moments.", "The measured effective moment of the f ion is 3.7 μB, from the high-temperature magnetic susceptibility (quoted by Le et al., Journal of Physics Condensed Matter, 2008).", "The measured hardness is 24.2 GPa, a Vickers hardness, under 0.98 N (quoted by Akopov, thesis, 2018).", "A real order can be non-collinear, or repeat over a longer distance than any of the few arrangements that are calculated.", "Measured: density 4.85 g/cm³ (cubic, CsCl type).", "Measured: density 4.84 g/cm³ (cubic, 298 K).", "Measured: volume 10.00 Å³/atom (diffraction)."], "structure": {"cell": {"a": 4.141}, "sites": [["Pr", "1a", 0, 0, 0], ["B", "6f", 0.2001, 0.5, 0.5]], "relaxed_in": "r²SCAN", "before_relaxation": {"source": "a measured one from the Crystallography Open Database", "space_group": "Pm-3m", "cell": {"a": 4.121}, "sites": [["Pr", "1a", 0, 0, 0], ["B", "6f", 0.207, 0.5, 0.5]]}}, "notes_on_the_results": {"notes": ["The formation energy is relative to double hcp Pr and α-rhombohedral B.", "The relaxed crystal is itself among the listed phases, one from the Materials Project, and the Materials Project or the COD lists a sample in its space group.", "No moments survive from a start with parallel spins."]}, "run_times": {"relaxation_and_ground_state": ["Our DFT code, r²SCAN single point, 4 runs (7 atoms): from 4 s (1,372 k-points) to 6 s (500 k-points, spin-polarised, light settings) on 4 vCPUs (AMD EPYC), summing to 19 s.", "Our DFT code, r²SCAN relaxation (7 atoms, 9×9×9 k-mesh, 6 steps): 8 s on 4 vCPUs (AMD EPYC).", "Our DFT code, r²SCAN single point with band energies (7 atoms, 686 k-points, bands at 118 k-points): 5 s on 4 vCPUs (AMD EPYC).", "Together these used 2.1 vCPU-minutes."]}}